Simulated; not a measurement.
{"formula": "K2Si2S5", "space_group": "C2/c", "property": "orbital make-up of the electronic states", "method": {"name": "r²SCAN+rVV10, with Löwdin's projections of the states", "program": "our DFT code", "known_error": "In our tests on 61 crystals, our DFT code and VASP agreed within 0.05 eV on a centre and 1 point on a share nine times in ten, but another choice of orbitals often changes a share by 10 to 60% of itself, and typically moves a centre by 0.1 eV, or by 0.3 for an early metal's d and 0.7 for a metal's p."}, "notes": ["Our DFT code projects the states on free atoms' orbitals, made orthogonal by Löwdin's method, and our own script averages over energy, so counts and shares are approximate.", "A shell's centre is the mean energy of the middle 80% of its filled states, over all its element's atoms, and its marks are the means around their 10% and 90% points. Its count includes its share of the bonds, so a formally empty shell has one too.", "Energies are from the valence-band top, and states are counted down to −17 eV. A shell may have gaps between its marks, so its centre is a mean and needn't be a level. Weight in a distant band can pull a mark far out, and the centre too.", "The shares of the highest filled and the lowest empty state are means over any states that are degenerate with them. Those within 0.3 eV can differ, since a flatter band nearby can outweigh that state.", "The remaining notes are on the crystal's structure and ground state.", "The gap in r²SCAN+rVV10 is typically 20 to 30% too narrow, by our tests."], "caution": "Some of these results are doubtful; see the notes after them.", "structure": {"cell": {"a": 14.807, "b": 14.811, "c": 8.688, "beta": 106.44}, "sites": [["K", "8f", 0.1361, 0.0718, 0.1289], ["K", "8f", 0.1569, 0.3656, 0.3791], ["Si", "8f", 0.0664, 0.2041, 0.6137], ["Si", "8f", 0.1064, 0.3738, 0.9055], ["S", "4e", 0, 0.5424, 0.25], ["S", "4e", 0, 0.8825, 0.25], ["S", "8f", 0.0417, 0.2859, 0.0429], ["S", "8f", 0.1211, 0.1262, 0.4697], ["S", "8f", 0.1725, 0.2883, 0.7656], ["S", "8f", 0.207, 0.4489, 0.0603]], "relaxed_in": "r²SCAN+rVV10", "starting_structure": "a calculated one from the Open Quantum Materials Database"}, "values": {"filled_shells": {"K 3p": {"electrons_per_atom": 6.0, "centre_eV": -12.63, "lower_mark_eV": -12.8, "upper_mark_eV": -12.4}, "Si 3p": {"electrons_per_atom": 2.2, "centre_eV": null, "lower_mark_eV": null, "upper_mark_eV": -2.2}, "S 3p": {"electrons_per_atom": 4.8, "centre_eV": -2.05, "lower_mark_eV": -5.5, "upper_mark_eV": -0.4}}, "shares_within_0.3_eV_of_the_valence_band_top_percent": {"S 3p": 96, "Si 3p": 1, "the rest": 4}, "shares_within_0.3_eV_of_the_conduction_band_bottom_percent": {"Si 3p": 29, "S 3p": 27, "the rest": 44}, "shares_of_the_highest_filled_state_percent": {"S 3p": 97, "the rest": 3}, "shares_of_the_lowest_empty_state_percent": {"Si 3p": 32, "S 3p": 24, "the rest": 44}}, "ground_state": {"method": "r²SCAN+rVV10", "program": "our DFT code", "energy_above_hull_meV_per_atom": 0, "magnetic_order": "none"}, "notes_on_the_results": {"notes": ["Part of Si 3p lies far down, among the s bands, which pull its lower mark down to −13.1 eV, and can pull its centre too, which comes out at −6.52 eV, so neither is given as a value.", "The highest energy at which K 3p holds most of the states is −12.35 eV, and the next band begins 0.50 eV above that.", "The rest of the states lies in shells that aren't named, such as most elements' outer s, or in no orbital, as between the atoms. At the conduction-band bottom it is so large that the named shells are a poor description. Most metals' empty p shells aren't projected on, so their neighbours' counts and shares take in part of that weight.", "The remaining notes are on the crystal's structure and ground state.", "An estimate puts this formula's other structure higher. It rests on a stored DFT result in our DFT code's r²SCAN, shifted by a fit to the scale of our DFT code's r²SCAN+rVV10. Only the shift depends on a structure that a learned potential relaxed."]}, "run_times": {"this_property": ["Our DFT code, r²SCAN+rVV10 single point with density of states (36 atoms, 3×3×3 k-mesh, 252-point k-mesh for the density of states): 3.2 min on 16 vCPUs (Intel Xeon)."]}}